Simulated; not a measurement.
{"formula": "CaMgAsBr", "space_group": "R-3m", "property": "refractive index and optical absorption", "method": {"name": "r²SCAN+rVV10 by independent particles, moved to HSE06's gap, without excitons, local fields, phonons or spin–orbit coupling", "program": "dft", "known_error": "In our tests on 54 crystals with direct gaps over 1.2 eV, it missed the refractive index measured below the gap by 3% on average, while Abbe numbers were about a quarter too high, and absorption near the edge was often only half the measured."}, "notes": ["Local fields would lower the index and the absorption most for light polarised perpendicular to its layers. In our tests on four layered semiconductors, that index less the one within the layers was 0.2 to 0.6 too high, so a large birefringence may be half the real one, and a small one many times too small or of the wrong sign.", "The onsets share the error of HSE06's gap. In our tests on 150 semiconductors to which it gave 1 to 4 eV, HSE06 missed the measured gap by 0.3 eV on average, and was up to about 1 eV too narrow in ionic ones.", "Coordinates of k are in the reciprocal axes of the conventional cell.", "The remaining notes are on the crystal's structure and ground state.", "The gap in r²SCAN+rVV10 is typically 20 to 30% too narrow, by our tests."], "caution": "Some of these results are doubtful; see the notes after them.", "values": {"refractive_index_at_long_wavelengths": 2.32, "electronic_permittivity": 5.37, "refractive_index_at_589_nm": 2.48, "refractive_index_at_589_nm_by_polarisation": {"across c": 2.5, "along c": 2.44}, "birefringence_at_long_wavelengths": 0.031, "birefringence_at_589_nm": 0.054, "abbe_number": 11, "onset_of_direct_absorption_at_1_per_μm_eV": 3.44, "onset_above_band_gap_eV": 0.84, "onset_of_direct_absorption_at_10_per_μm_eV": 3.86, "direct_absorption_at_589_nm_per_μm": 0, "efficiency_of_an_ideal_solar_cell_0.5_μm_thick_by_direct_absorption_percent": 1.1}, "structure": {"cell": {"a": 4.313, "c": 39.591}, "sites": [["Ca", "6c", 0, 0, 0.0902], ["Mg", "6c", 0, 0, 0.3094], ["As", "6c", 0, 0, 0.3782], ["Br", "6c", 0, 0, 0.2053]], "relaxed_in": "r²SCAN+rVV10", "starting_structure": "a calculated one from the Alexandria database"}, "ground_state": {"method": "r²SCAN+rVV10", "program": "dft", "energy_above_hull_meV_per_atom": 5, "magnetic_order": "none"}, "notes_on_the_results": {"notes": ["Every transition is moved up by 0.32 eV, which makes the least direct gap 3.28 eV, as in HSE06. The band gap in HSE06 is 2.60 eV, and without phonons nothing is absorbed between the two.", "The transition across r²SCAN+rVV10's least direct gap, at the zone-boundary point k = (0, 0.5, 1), is forbidden or nearly so: its Kane energy 2|p|²/m is under 0.01 eV. The first transition at that point whose mean Kane energy is 1 eV or more lies 0.63 eV higher.", "Some polarisation reaches 1 per μm at 3.43 eV, and at 3.73 eV all of them do, a spread of 0.30 eV. By axis, it is first reached at 3.43 eV across c and 3.73 eV along c.", "Up to 10 eV, the mean ε₂, smoothed by 0.1 eV, has peaks of 11 at 4.2 eV, 11 at 5.7 eV and 4.1 at 8.1 eV.", "Sunlight (AM1.5G) offers 5.0 mA/cm² above the band gap of 2.60 eV, of which a film 500 nm thick on a mirror, with no reflection at its front, absorbs 0.5 by direct transitions. With only the radiative loss of a perfect absorber with that gap, a film's efficiency would be 1.1%. With so indirect a gap a real film also absorbs with a phonon's help, as silicon does, and could be far more efficient.", "Spin–orbit coupling, which is left out, narrows the band gap by 0.08 eV, and may move the onsets by as much."]}, "run_times": {"this_property": ["HSE06 single point with band energies (8 atoms, 64 k-points, bands at 2 k-points): 29 s on 16 vCPUs (Intel Xeon).", "r²SCAN+rVV10 single point with independent-particle optics (8 atoms, 100 k-points, 91 bands, k·p interpolation between the k-points): 54 s on 4 vCPUs (Intel Xeon).", "r²SCAN+rVV10 single point with independent-particle optics (8 atoms, 100 k-points, 1 k-point for the optics, 28 empty bands): 25 s on 4 vCPUs (Intel Xeon).", "Together these used 13 vCPU-minutes."]}}